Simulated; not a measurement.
{"property": "capture of carriers at a defect's level", "host": "monoclinic ZrO₂", "formula": "ZrO2", "space_group": "P2_1/c", "defect": "Zn on a site of Zr", "symbol": "Zn_Zr", "level": "(+2/+1)", "series": ["Capture at the levels of Zn_Zr in monoclinic ZrO₂", "Capture at the (+2/+1) level of Zn_Zr in monoclinic ZrO₂, alone and with a neighbouring defect", "Capture at the (+2/+1) level of defects on a site of Zr in monoclinic ZrO₂", "Capture at the (+2/+1) level of Zn on a cation's site, in several hosts"], "method": "Every value is calculated by DFT, and not measured, in our plane-wave PAW DFT code. Each is under its method's name: the screened hybrid HSE06; DD-r²SCAN, which is r²SCAN with a share of 1/ε∞ = 0.206 of unscreened exact exchange; the middle-range hybrid HISS; or plain r²SCAN, whose gap is too narrow. The cell has 144 sites, on r²SCAN's lattice, with one mean-value k-point and smooth cutoffs centred on 510 eV (HSE06 and HISS) and 540 eV (DD-r²SCAN and r²SCAN). Each charge's start came from a search of many sites, shapes and spins in r²SCAN and HSE06. HSE06 relaxed those starts. To find two states that a downhill path joins, one charge's structure is then given the other charge and relaxed. Each method relaxed both states at those spins, and followed each along the line through the minima, with closed shells kept unpolarised. Lower electronic states were searched for at both minima's structures, and not at the other points. The points take a looser SCF tolerance than the default, which moved a test's energy by under 0.2 meV. Where the carrier leaves its orbital on the defect, the difference of the two curves is extended as a straight line. Levels have Kumagai and Oba's correction (Phys. Rev. B 89, 195205), and count from that method's own band edges. The ions beyond the cell are added, as a second vibration that a point charge displaces, to the relaxation energies, Huang–Rhys factors, light, barriers and cross-sections. Cross-sections follow Alkauskas, Yan and Van de Walle (Phys. Rev. B 90, 075202), on each method's anharmonic curves. All take HSE06's electron–phonon coupling with the bands within 26 meV of the edge, uncorrected for the cell's charge, and a point charge's Sommerfeld factor at HSE06's harmonic mean mass. That analysis is by our own code. There is no spin–orbit coupling, dispersion term, vibrational entropy or narrowing of the gap by vibrations.", "lab_check": {"result": "This kind missed most of the marks that were set before it was compared with measurements. Only its levels passed. The figures are HSE06's, mostly for Si, Ge and GaN, and no gate oxide or silicon nitride was checked.", "levels": "Passed in HSE06 and DD-r²SCAN, and missed in the other two. 55 of 57 were found, and missed by 0.13 eV on average (10% of the gap), and by up to 0.67. DD-r²SCAN's missed by 0.13, HISS's by 0.18 and r²SCAN's by 0.28. Differences within a host missed by 0.14 eV, which is 90% of their mean size, though those over 0.2 eV had the right sign in 93% of pairs. The only three in oxides (Ga₂O₃ and ZnO) were all about 0.4 eV too shallow (34 to 71% of their depth). HSE06's gaps of GaN and AlN are 8% too narrow, and the other hybrids' 5 to 16% too wide. Oxides' gaps may be further off.", "relaxation_energies": "Missed. 20 were too large by 0.17 eV on average (53% of the measured mean), as an offset and not a factor, and the other hybrids' were larger still. In GaN about 0.07 eV of that comes from how the measured ones are defined. Changes within a host were good to 28%, and those over 0.1 eV had the right sign in 96% of pairs. Ten phonon energies were 37% too low, largely as they leave out the ions beyond the cell.", "light": "Missed. All 16 energies were too low, by 0.45 eV on average (17%; DD-r²SCAN's missed by 12% and HISS's by 11%) and by up to 1.3 in ZnO, though changes over 0.2 eV within a host all had the right sign. Ten widths in GaN were within 11% on average, but their order was unreliable.", "cross_sections": "Missed badly. 30 of 44 got a value. The 16 that release under three times their relaxation energy were off by a median factor of 10, and by up to 10⁵. The other 14 were off by a median factor of about 6,000, and by up to 10¹⁰ or more, nearly all too low, as were all 7 at attractive centres.", "barriers": "Missed. The cross-sections' own had a value for only 11, which missed by 0.02 eV on average, or as much as their size. Of the 16 classical barriers on the curves, 8 were under 0.1 eV, and the rest were 0.12 to 2.3 eV. So a high barrier or a small cross-section here doesn't show that the real capture is slow."}, "known_error": "A random sample, of 69 levels of 25 defects, was repeated in HSE06 in a cell about twice as large, at one k-point. In gaps over 2 eV the levels moved by 0.3% of the gap on average, the relaxation energies by 1.5% of their mean and the barriers by 5% of theirs. In narrower gaps those were 1.3%, 7% and 27%, the last mostly in a few cases. Cross-sections typically moved under twofold, but at worst by over 10⁵ (in Ge). By the later, fuller set of those repeats, about one in nine distances between the minima, and one in seven Huang–Rhys factors, moved by 10% or more. Searching 26 crossings in all coordinates changed their barriers by about 20% of their mean, and lowered 5 by over 0.1 eV. In a small cell, VASP's HSE06 repeated 172 sums of the two relaxation energies to 0.3% of their mean in the wider gaps, and to 0.5% in the narrower. In one more it ended in another electronic state, and was 55% higher. A barrier that rests on an extended curve is rough. Searching 47 defects again, with three times the random moves, found a state that was over 0.1 eV lower at 5 of their 154 stable charges (3%), all in oxides.", "definitions": "Q is the mass-weighted distance along the straight line from the higher charge's minimum (x = 0) to the lower's (x = 1). A charge's relaxation energy is its energy at the other's structure above its own minimum. Its phonon energy is from the cell's curvature along Q about that minimum, and its Huang–Rhys factor counts the phonons in its relaxation. A barrier on the curves is the least classical energy at which the two states meet, with the carrier at its band's edge. Tunnelling or a crossing off the line can make a real activation energy far lower, and a repulsive centre's field adds to it. Marcus's is (released − λ)²/4λ, for the mean relaxation energy λ, where the two are within twofold. A capture is inverted if it releases more than the final charge's relaxation energy. Light's energies are vertical ones, between the level and that band's edge. They're given where they lie in the gap and both charges keep the carrier on the defect, and don't show that it glows. A width is at half height, for a Gaussian. It takes one vibration along the line for all those in the cell, and so is narrower than they would give wherever soft and stiff ones both take part. A cross-section is for direct capture by many phonons alone, into one final structure, and is the coefficient over √(3kT/m), with the density-of-states mass. It leaves out capture through excited or hydrogen-like states, other vibrations, Auger capture and light, so a real one can be far larger. The carrier is taken to be in its band, though many oxides trap holes by themselves. A host's atom between the sites, with an empty site beside it, has sometimes just swung aside by about 1 Å, with its bonds whole. A small v is a vacancy.", "notes_with_values_in_HSE06_unless_they_name_another_method": ["In this host HSE06 traps a hole with no defect, about 0.18 eV from its band's edge. So a defect binds one only by as much as its level is deeper than that.", "Some of these results are doubtful; see the notes after them."], "band_gap_eV": {"HSE06": 5.29, "DD-r²SCAN": 6.01, "HISS": 6.14, "r²SCAN": 4.15}, "level_above_valence_band_eV": {"HSE06": 0.66, "DD-r²SCAN": 1.1, "HISS": 1.2, "r²SCAN": 0.03}, "distance_between_the_minima_u½Å": {"HSE06": 3.45, "DD-r²SCAN": 3.53, "HISS": 4.67, "r²SCAN": 2.56}, "longest_move_of_an_atom_Å": {"HSE06": 0.33, "DD-r²SCAN": 0.34, "HISS": 0.5, "r²SCAN": 0.2}, "part_of_each_relaxation_energy_from_ions_beyond_the_cell_eV": 0.27, "states": [{"charge": 2, "net_spin_μB": 2, "structure_in_HSE06": "One Zn lies on a 7-fold site of Zr, with 6 O at 2.00 to 2.44 Å. Of the host's other atoms, these have drawn together: O–O from 2.80 to 1.44 Å. Of the host's other atoms, these have drawn apart: Zr–O from 2.16 to 3.14 Å.", "relaxation_is_a_rough_one_from_an_extended_curve_in": "HSE06, DD-r²SCAN and r²SCAN", "relaxation_energy_eV": {"HSE06": 1.18, "DD-r²SCAN": 1.34, "HISS": 1.53, "r²SCAN": 0.69}, "phonon_energy_meV": {"HSE06": 27, "DD-r²SCAN": 28, "HISS": 24, "r²SCAN": 27}, "Huang_Rhys_factor": {"HSE06": 36.0, "DD-r²SCAN": 42.0, "HISS": 55.0, "r²SCAN": 19.0}}, {"charge": 1, "net_spin_μB": 1, "structure_in_HSE06": "One Zn lies on a 7-fold site of Zr, with 5 O at 1.99 to 2.44 Å. Of the host's other atoms, these have drawn together: O–O from 2.80 to 1.44 Å. Of the host's other atoms, these have drawn apart: Zr–O from 2.16 to 3.13 Å.", "relaxation_energy_eV": {"HSE06": 1.37, "DD-r²SCAN": 1.43, "HISS": 1.58, "r²SCAN": 1.0}, "phonon_energy_meV": {"HSE06": 31, "DD-r²SCAN": 30, "HISS": 24, "r²SCAN": 34}, "Huang_Rhys_factor": {"HSE06": 39.0, "DD-r²SCAN": 41.0, "HISS": 57.0, "r²SCAN": 24.0}}], "electron_capture": {"reaction": "Zn_Zr(+2) + e⁻ → Zn_Zr(+1)", "centre": "attractive", "energy_released_eV": {"HSE06": 4.63, "DD-r²SCAN": 4.91, "HISS": 4.94, "r²SCAN": 4.13}, "barrier_rests_on_an_extended_curve_in": "HSE06, DD-r²SCAN, HISS and r²SCAN", "barrier_on_the_curves_eV": {"HSE06": "over 2.5", "DD-r²SCAN": "over 2.5", "HISS": "over 2.5", "r²SCAN": "over 2.5"}, "Marcus's_barrier_eV": {"HSE06": 2.21, "DD-r²SCAN": 2.24, "HISS": 1.85, "r²SCAN": "over 2.5"}, "emitted_light_eV": {"HSE06": 3.26, "DD-r²SCAN": 3.48, "HISS": 3.36, "r²SCAN": 3.12}, "its_width_at_0_K_eV": {"HSE06": 0.51, "DD-r²SCAN": 0.53, "HISS": 0.52, "r²SCAN": 0.47}, "doubts_on_the_cross_section": "In HSE06 the capture releases over three times its relaxation energy, where one vibration gives far too little, and other routes usually take over. An attractive centre often captures much faster through its hydrogen-like states.", "direct_multiphonon_cross_section_at_300_K_cm²": {"HSE06": "under 1e-24", "DD-r²SCAN": "under 1e-24", "HISS": "under 1e-24", "r²SCAN": "under 1e-24"}, "in_HSE06": {"coupling_eV_per_u½Å": 0.0069, "coupling_taken_at": "Zn_Zr(+2)", "Sommerfeld_factor_at_300_K": 19.0}}, "hole_capture": {"reaction": "Zn_Zr(+1) + h⁺ → Zn_Zr(+2)", "centre": "repulsive", "energy_released_eV": {"HSE06": 0.66, "DD-r²SCAN": 1.1, "HISS": 1.2, "r²SCAN": 0.03}, "barrier_rests_on_an_extended_curve_in": "HSE06, DD-r²SCAN and r²SCAN", "barrier_on_the_curves_eV": {"HSE06": 0.07, "DD-r²SCAN": 0.01, "HISS": 0.02}, "Marcus's_barrier_eV": {"HSE06": 0.07, "DD-r²SCAN": 0.01, "HISS": 0.02, "r²SCAN": 0.2}, "absorbed_light_that_frees_the_carrier_eV": {"HSE06": 2.03, "DD-r²SCAN": 2.53, "HISS": 2.78, "r²SCAN": 1.03}, "direct_multiphonon_cross_section_at_300_K_cm²": {"HSE06": 1.5e-17, "DD-r²SCAN": 1.2e-16, "HISS": 1.4e-16, "r²SCAN": 1.1e-19}, "its_range_among_the_hybrids_in_decades": 1.0, "in_HSE06": {"coupling_eV_per_u½Å": 0.036, "coupling_taken_at": "Zn_Zr(+2)", "Sommerfeld_factor_at_300_K": 0.0033, "coefficient_at_300_K_cm³_per_s": 9.5e-11, "cross_section_cm²": {"150 K": 1.2e-18, "450 K": 4.9e-17}, "its_activation_energy_near_300_K_eV": 0.08}}, "agreement_between_methods": {"the_level_lies": {"in the gap's lower half": "HSE06, DD-r²SCAN, HISS and r²SCAN"}, "the_lower_barrier_on_the_curves_is": {"the hole's": "HSE06, DD-r²SCAN, HISS and r²SCAN"}, "the_electron's_capture_is": {"inverted": "HSE06, DD-r²SCAN, HISS and r²SCAN"}, "the_hole's_capture_is": {"not inverted": "HSE06, DD-r²SCAN, HISS and r²SCAN"}, "range_of_λ_among_the_hybrids_as_percent_of_its_mean": 20}, "atoms_in_HSE06": {"orbital_that_takes_the_carrier": "By Löwdin's projections at x = 0.5 and one k-point, which can make like atoms differ, it has 70% on O3 (mostly p) and 5% on O9 (mostly p), and 3% on the half of the atoms that is furthest from the defect.", "bonds_and_near_distances_that_change_most_Å_from_+2_to_+1": ["O5–Zn1 2.300 → 2.669", "O4–Zn1 2.193 → 2.444", "Zr1–O3 2.314 → 2.116", "Zn1–O3 2.192 → 2.002", "Zr2–O3 2.194 → 2.007", "O6–Zn1 2.435 → 2.321"], "columns": "atom | place at x = 0, in Å from the defect's middle | move to x = 1, in Å | moments at x = 0 and 1, in μB | Bader charges likewise", "nearest_atoms": ["Zn1 | 0.00 0.00 0.00 | -0.21 -0.13 0.22 | 0.02 0.01 | 1.43 1.42", "O1 | -1.77 0.84 -0.41 | -0.02 0.05 -0.02 | 0.06 0.03 | -1.29 -1.30", "O2 | 0.68 1.33 1.46 | -0.03 -0.01 0.00 | 0.00 0.00 | -1.36 -1.36", "O3 | -1.26 -1.70 0.57 | -0.01 -0.07 0.10 | 0.84 0.01 | -0.78 -1.31", "O4 | 1.39 -1.32 -1.06 | 0.05 -0.04 -0.04 | 0.04 0.04 | -1.35 -1.35", "O5 | 1.28 1.43 -1.26 | 0.04 0.03 -0.02 | 0.00 0.00 | -1.37 -1.36", "O6 | 1.06 -1.38 1.70 | 0.04 0.02 -0.02 | 0.00 0.00 | -1.35 -1.36", "O7 | -0.82 -0.87 -2.32 | 0.00 0.00 0.03 | 0.69 0.71 | -0.88 -0.87", "Zr1 | -0.51 -2.44 2.63 | -0.04 0.03 -0.07 | 0.01 0.00 | 2.73 2.73", "O8 | -1.72 -0.93 3.29 | -0.01 0.01 0.06 | 0.03 0.00 | -1.33 -1.34", "Zr2 | -3.09 -2.89 0.37 | 0.14 0.07 0.02 | 0.01 0.00 | 2.72 2.72", "O9 | -1.76 -4.26 -0.38 | -0.02 -0.10 0.01 | 0.04 0.00 | -1.32 -1.34"]}, "curves_in_HSE06": {"columns": "x | Q in u½Å | the cell's energy in eV above its own minimum, of Zn_Zr(+2) | of Zn_Zr(+1). Brackets mark a point that the curve leaves out, as one charge's electrons are changing their state there or before it, and a dash one that wasn't obtained.", "points": ["-1.46 | -5.03 | 2.641 | –", "-1.10 | -3.81 | 1.426 | –", "-0.74 | -2.56 | 0.614 | –", "-0.37 | -1.28 | 0.148 | (1.529)", "0.00 | 0.00 | 0.000 | 1.103", "0.25 | 0.86 | 0.064 | 0.654", "0.50 | 1.72 | 0.251 | 0.303", "0.75 | 2.59 | 0.530 | 0.079", "1.00 | 3.45 | (0.752) | 0.000", "1.34 | 4.61 | (0.923) | 0.159", "1.65 | 5.68 | (1.366) | 0.622", "1.95 | 6.72 | – | 1.423", "2.25 | 7.76 | – | 2.626"]}, "host_crystal": {"primitive_cell_Å": ["5.1534 0.0000 -0.0098", "0.0000 5.2249 0.0000", "-0.8617 0.0000 5.2606"], "supercell_matrix": [[-1, -2, -1], [1, -2, 1], [-2, 1, 1]], "nearest_image_Å": 12.5, "means_over_directions_in_r²SCAN": {"optical_permittivity": 4.86, "static_permittivity": 20.1, "mean_longitudinal_optical_phonon_meV": 87}, "masses_of_one_band_and_valley_in_HSE06": {"electron": {"density_of_states": 3.1, "harmonic_mean": 1.4}, "hole": {"density_of_states": 3.3, "harmonic_mean": 2.6}}}, "notes_on_the_results": {"notes_with_values_in_HSE06_unless_they_name_another_method": ["The search for starts, in HSE06 or r²SCAN, met a state well under its own lowest Zn_Zr(+2), at this charge or another, in which the host had rearranged further or another defect had formed. That state wasn't taken as a start.", "Zn_Zr(+1) is never the lowest charge (a negative U), by at least 0.35 eV: +2 and 0 are equal at 0.31 eV from the valence band's edge.", "The search for starts, in HSE06 or r²SCAN, met a state well under its own lowest Zn_Zr(+1), at this charge or another, in which the host had rearranged further or another defect had formed. That state wasn't taken as a start.", "With no defect, this host traps two holes in HSE06 as an O–O bond, and this level is little deeper than that, if at all. "]}, "run_times": ["HSE06 relaxation and search for lower electronic states in our DFT code, 3 runs (144 atoms): 32 to 39 s each on one H100.", "HSE06 in our DFT code: both charges' relaxations, the points of both curves, and the searches for lower electronic states (144 atoms): 251 s on one H100.", "HSE06 relaxation of the perfect supercell, and band edges in the primitive cell, in our DFT code (144 atoms): 16 s on one H200.", "HSE06 electron–phonon couplings with the band edges in our DFT code (144 atoms): 176 s on one H100.", "DD-r²SCAN in our DFT code: both charges' relaxations, the points of both curves, and the searches for lower electronic states (144 atoms): 310 s on one H100.", "DD-r²SCAN relaxation of the perfect supercell, and band edges in the primitive cell, in our DFT code (144 atoms): 24 s on one H200.", "HISS in our DFT code: both charges' relaxations, the points of both curves, and the searches for lower electronic states (144 atoms): 373 s on one H100.", "HISS relaxation of the perfect supercell, and band edges in the primitive cell, in our DFT code (144 atoms): 33 s on one H200.", "r²SCAN in our DFT code: both charges' relaxations, the points of both curves, and the searches for lower electronic states (144 atoms): 1,087 s on 32 vCPUs (AMD EPYC 9755).", "r²SCAN relaxation of the perfect supercell, and band edges in the primitive cell, in our DFT code (144 atoms): 12 s on 32 vCPUs (AMD EPYC)."]}